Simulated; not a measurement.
{"title": "On α-AlF₃(01-12) at its fivefold site, one Al atom takes 1 acac in exchange for the surface's halide", "sort": "ligand exchange", "process": "A model of a step in thermal atomic layer etching. Materials and reagents are varied systematically, so this pair needn't be a known or workable etch.", "surface": "α-AlF₃(01-12) at its fivefold site. The reacting atom is one of the top Al atoms, chosen for its low coordination. It starts with 5 F as neighbours, of which no F is terminal.", "notation": "Each energy is that of its equation's right side less the left, so it's negative where energy is released. What isn't in square brackets is a gas. acac is acetylacetonate.", "series": [{"series": "On fluorides and fluorinated surfaces, a metal atom takes 1 acac in exchange for the surface's halide", "what_changes": "the surface", "here": "α-AlF₃(01-12) at its fivefold site"}, {"series": "On surfaces of AlF₃, a metal atom takes 1 acac in exchange for the surface's halide", "what_changes": "the face or the site", "here": "α-AlF₃(01-12) at its fivefold site"}, {"series": "On the fivefold site of the (01-12) face of a trifluoride of corner-sharing octahedra, a metal atom takes 1 acac in exchange for the surface's halide", "what_changes": "the compound", "here": "AlF₃"}, {"series": "On α-AlF₃(01-12) at its fivefold site, one Al atom takes 1 of an anionic ligand in exchange for the surface's halide", "what_changes": "the ligand", "here": "acac"}, {"series": "On α-AlF₃(01-12) at its fivefold site, one Al atom takes one acac after another", "what_changes": "their number", "here": 1}], "method": {"slab": "The slab was cut from the crystal, at r²SCAN+rVV10's lattice, as a stoichiometric and nonpolar one whose ending the learned potential PET-MAD chose. Both its sides were relaxed in r²SCAN+rVV10 before its lowest atoms were held. For this record DFT relaxed all but the 56 held atoms of the slab's 192 (Al₄₈F₁₄₄), in a periodic cell of 13.87 by 13.87 Å at 88° (1.92 nm²) that is 30 Å high.", "dft": "Plane-wave PAW DFT in our DFT code, with a cutoff of 570 eV (around which the plane waves fade out), the Γ point alone, Gaussian smearing of 0.02 eV and a dipole correction. Each gas is one molecule in a box, at the same cutoff. Structures were converged on r²SCAN+rVV10's own forces, to 0.03 eV/Å unless a doubt says otherwise, by our optimiser, in which a learned potential only chooses the next point. Each energy is then a single point with a search for lower electronic states, magnetic ones included. The values in HSE06-D3(BJ), rev-vdW-DF2, RPBE and ωB97M-V are such single points on r²SCAN+rVV10's structures, and not those methods' own minima or saddles. RPBE has no dispersion term, so can put a state that dispersion binds, as it does a large adsorbed molecule, far too high.", "search": "Each changed surface was searched with the potential PET-MAD-S 1.6, learned from r²SCAN without spin, with D3(BJ) added, in 144 to 576 relaxations from random starts, short hot dynamics, ligands placed anew and hops of anions. Only forms in which every ligand is whole and bonded to the reacting atom, and no other metal atom has moved by over 1.6 Å, were counted. Those counts include a deeper search, from new starts and with more moves of anions, for the surface without its Al atom and 3 F. The vacancy was also searched without the limit on moves. More starts were then made from these states' forms and their relatives' (with other ligands, or more or fewer, on this slab or a like one), and most were first relaxed and ranked with a second learned potential. Such a start led DFT to the given form of [the surface without its Al atom and 3 F, with its other metal atoms free to change sites]. This record's counts and times leave out that ranking, and the starts that weren't kept. Molecules' shapes and spins were searched with the learned potential OrbMol-v2. DFT relaxed the lowest one or few of each, and its own lowest is given. A lower form may exist.", "crystal": "The bulk crystal is AlF₃ in the space group R-3c, relaxed in r²SCAN+rVV10, with a 5×5×5 mesh of k-points."}, "known_errors": ["This sort missed our check against the temperatures at which chlorosilanes and TiCl₄ begin to etch fluoride powders, which tests only an order. Over 17 cases, the energy of an atom's whole removal from one flat face in r²SCAN+rVV10 put 28 of 38 like pairs (74%) in the measured order, where the mark was 75% and chance gives 50%. Those cases rest on seven slabs, and no other ligand or sort of surface was tested.", "A search with twice the effort and another seed led DFT to a form of one of the changed surfaces over 0.1 eV lower in 11 of 46 repeated cases (by up to 1.33 eV). Those repeats were made without any deeper search. On halides, slabs with 1.5 to 2.1 times the atoms changed 12 cases' energies by 0.076 eV on average (2.1% of their mean size), and by at most 0.22. VASP, on the same structures and where it found the same total moments, changed 26 cases' energies by 0.035 eV on average (1.3% of their mean size), and by at most 0.18. A finer k-mesh changed 24 cases' energies by 0.007 eV on average (0.2% of their mean size), and by at most 0.08.", "With two or more ligands on the atom, one search alone can miss a far lower form. ", "Molecules and crystals passed our check of the changes between like cases, against measured or tabulated enthalpies, which include the vibrations that these energies lack. r²SCAN+rVV10's mean errors, with their shares of the enthalpies' mean size, were 0.17 eV (5%) for 19 sublimations of halides, 0.10 eV (9%) for 13 gaseous dimers and adducts, 0.31 eV (33%) for 9 gas reactions that each exchange two to four F for Cl (half of it from InF₃ alone) and 0.33 eV (35%) for 4 reactions that form gaseous acetylacetonates. In the first two groups its values mostly lie above the enthalpies. On r²SCAN+rVV10's structures the four shares were 4, 8, 50 and 52% in HSE06-D3(BJ); 11, 10, 39 and 46% in rev-vdW-DF2; 43, 42, 41 and 53% in RPBE; 4, 5, 35 and 24% in ωB97M-V.", "Energies are electronic ones, extrapolated to no smearing, with no zero-point, thermal or entropy terms and no spin–orbit coupling. They hold for this slab and coverage, and the slab's size wasn't varied for this case.", "These are differences between minima. No barrier was calculated, nor any decomposition of the ligands, and each gas is the one written molecule, though some would condense or form larger ones."], "values": [{"quantity": "energy to take up the last ligand from its acid", "definition": "[the starting surface] + Hacac → [the surface with 1 acac on its Al atom and 1 F fewer] + HF", "eV": {"r²SCAN+rVV10": -1.24, "HSE06-D3(BJ)": -1.2, "rev-vdW-DF2": -1.02, "RPBE": -0.2, "ωB97M-V": -1.32}, "agreement": "The 4 methods with dispersion agree on the sign, and span 0.30 eV, or 24% of r²SCAN+rVV10's value. RPBE, without dispersion, has the same sign as r²SCAN+rVV10."}, {"quantity": "energy for the atom to leave with its ligands", "definition": "[the surface with 1 acac on its Al atom and 1 F fewer] → [the surface without its Al atom and 3 F] + AlF₂(acac)", "eV": {"r²SCAN+rVV10": 5.73, "HSE06-D3(BJ)": 5.24, "rev-vdW-DF2": 4.74, "RPBE": 2.55, "ωB97M-V": 5.57}, "agreement": "The 4 methods with dispersion agree on the sign, and span 0.99 eV, or 17% of r²SCAN+rVV10's value. RPBE, without dispersion, has the same sign as r²SCAN+rVV10."}, {"quantity": "energy for the atom to leave as its plain halide", "definition": "[the starting surface] → [the surface without its Al atom and 3 F] + AlF₃", "eV": {"r²SCAN+rVV10": 5.7, "HSE06-D3(BJ)": 5.23, "rev-vdW-DF2": 4.76, "RPBE": 3.24, "ωB97M-V": 5.46}, "agreement": "The 4 methods with dispersion agree on the sign, and span 0.94 eV, or 16% of r²SCAN+rVV10's value. RPBE, without dispersion, has the same sign as r²SCAN+rVV10."}, {"quantity": "energy of the whole removal from this site", "definition": "[the starting surface] + Hacac → [the surface without its Al atom and 3 F] + AlF₂(acac) + HF", "eV": {"r²SCAN+rVV10": 4.5, "HSE06-D3(BJ)": 4.04, "rev-vdW-DF2": 3.72, "RPBE": 2.35, "ωB97M-V": 4.25}, "agreement": "The 4 methods with dispersion agree on the sign, and span 0.78 eV, or 17% of r²SCAN+rVV10's value. RPBE, without dispersion, has the same sign as r²SCAN+rVV10."}, {"quantity": "energy of the vacancy's healing", "definition": "[the surface without its Al atom and 3 F] → [the surface without its Al atom and 3 F, with its other metal atoms free to change sites]", "eV": {"r²SCAN+rVV10": -0.71, "HSE06-D3(BJ)": -0.54, "rev-vdW-DF2": -0.72, "RPBE": -0.78, "ωB97M-V": -0.74}, "agreement": "The 4 methods with dispersion agree on the sign, and span 0.20 eV, or 28% of r²SCAN+rVV10's value. RPBE, without dispersion, has the same sign as r²SCAN+rVV10."}, {"quantity": "energy of the whole removal from the bulk crystal", "definition": "[one Al atom's share of the bulk crystal] + Hacac → AlF₂(acac) + HF", "eV": {"r²SCAN+rVV10": 2.24, "HSE06-D3(BJ)": 1.94, "rev-vdW-DF2": 1.79, "RPBE": 0.92, "ωB97M-V": 2.04}, "agreement": "The 4 methods with dispersion agree on the sign, and span 0.45 eV, or 20% of r²SCAN+rVV10's value. RPBE, without dispersion, has the same sign as r²SCAN+rVV10."}, {"quantity": "energy to take up the last ligand from another reagent", "definition": "[the starting surface] + Sn(acac)₂ → [the surface with 1 acac on its Al atom and 1 F fewer] + SnF(acac)", "eV": {"r²SCAN+rVV10": -1.46, "HSE06-D3(BJ)": -1.43, "rev-vdW-DF2": -1.29, "RPBE": -0.77, "ωB97M-V": -1.47}, "agreement": "The 4 methods with dispersion agree on the sign, and span 0.18 eV, or 12% of r²SCAN+rVV10's value. RPBE, without dispersion, has the same sign as r²SCAN+rVV10."}, {"quantity": "energy of the whole removal from this site by that reagent", "definition": "[the starting surface] + Sn(acac)₂ → [the surface without its Al atom and 3 F] + AlF₂(acac) + SnF(acac)", "eV": {"r²SCAN+rVV10": 4.27, "HSE06-D3(BJ)": 3.81, "rev-vdW-DF2": 3.46, "RPBE": 1.78, "ωB97M-V": 4.1}, "agreement": "The 4 methods with dispersion agree on the sign, and span 0.81 eV, or 19% of r²SCAN+rVV10's value. RPBE, without dispersion, has the same sign as r²SCAN+rVV10."}], "notes": ["The energies of leaving and removal are to the vacancy at the atom's own site. Adding the energy of healing gives them once its neighbours have moved."], "states": {"about": "All of these are r²SCAN+rVV10's, unless a key names another method. An atom's number is its place in the cell, and a bonded neighbour is any atom within about 1.3 times the sum of the covalent radii. A slab's gap and edges are those of the whole thin slab at its k-points, surface states and underside included, so they aren't the material's own. Where a molecule has no bound empty level, its LUMO is a state of its box. The dipole is the whole cell's, and is positive where its positive end is on top. Numbers differ from state to state. Positions are those of the reacting atom, its ligands and their bonded neighbours, or of the atoms around a vacancy, with the vacuum along +z.", "each": [{"state": "the starting surface", "formula": "Al₄₈F₁₄₄", "bonded_neighbours_Å": {"Al16": "F102 1.73, F103 1.75, F101 1.76, F100 1.76, F104 1.76"}, "bonds_that_tie_it_to_the_surface_Å": {"Al16": [1.73, 1.75, 1.76, 1.76, 1.76]}, "bader_charges_e": {"Al16": 2.66}, "gap_eV": {"r²SCAN+rVV10": 6.76, "HSE06-D3(BJ)": 8.2}, "band_edges_from_the_vacuum_eV": {"r²SCAN+rVV10": {"highest_filled": -10.18, "lowest_empty": -3.42}, "HSE06-D3(BJ)": {"highest_filled": -11.37, "lowest_empty": -3.17}}, "dipole_e_Å": 0.0, "positions_Å": "Al16 10.92 3.88 14.53; F100 12.66 4.09 14.42; F101 10.80 5.52 15.13; F102 10.51 4.20 12.88; F103 9.29 3.56 15.10; F104 11.20 2.14 14.41"}, {"state": "the surface with 1 acac on its Al atom and 1 F fewer", "formula": "Al₄₈C₅H₇O₂F₁₄₃", "other_starts_relaxed_by_dft_lie_higher_by_eV": [0.01, 0.39], "bonded_neighbours_Å": {"Al16": "O192 1.78, F102 1.79, F100 1.80, F99 1.81, F103 1.83, F101 1.85"}, "bonds_that_tie_it_to_the_surface_Å": {"Al16": [1.79, 1.8, 1.81, 1.83, 1.85]}, "ligands'_bonds_to_metal_atoms_Å": ["acac: O192–Al16 1.78, O198–Al18 1.76"], "rise_from_its_starting_place_Å": 0.23, "bader_charges_e": {"Al16": 2.66, "O192": -1.38, "O198": -1.39, "sum over the ligands": -0.81}, "gap_eV": {"r²SCAN+rVV10": 3.83, "HSE06-D3(BJ)": 4.68}, "band_edges_from_the_vacuum_eV": {"r²SCAN+rVV10": {"highest_filled": -6.96, "lowest_empty": -3.13}, "HSE06-D3(BJ)": {"highest_filled": -7.46, "lowest_empty": -2.78}}, "dipole_e_Å": 1.16, "positions_Å": "Al16 10.99 3.81 14.76; Al18 10.85 0.39 14.86; F99 12.73 4.10 14.35; F100 10.75 5.57 15.03; F101 10.60 4.13 12.98; F102 9.24 3.51 15.01; F103 11.21 2.05 14.28; O192 11.32 3.46 16.47; C193 11.67 3.29 17.67; C194 12.02 4.48 18.49; C195 11.74 2.00 18.25; C196 11.28 0.84 17.67; C197 11.47 -0.48 18.34; O198 10.63 0.82 16.55; H199 13.07 4.42 18.79; H200 11.41 4.50 19.39; H201 11.87 5.40 17.92; H202 12.16 1.94 19.25; H203 10.51 -1.00 18.42; H204 11.91 -0.39 19.33; H205 12.12 -1.11 17.73"}, {"state": "Hacac", "formula": "C₅H₈O₂", "bonded_neighbours_Å": {"H1": "O8 1.03"}, "bader_charges_e": {"H1": 0.65, "O8": -1.2}}, {"state": "HF", "formula": "HF", "bonded_neighbours_Å": {"H1": "F2 0.92"}, "bader_charges_e": {"H1": 0.72, "F2": -0.72}}, {"state": "the surface without its Al atom and 3 F", "formula": "Al₄₇F₁₄₁", "other_starts_relaxed_by_dft_lie_higher_by_eV": [0.11, 0.18, 0.31], "bonded_neighbours_Å": {"F100": "Al14 1.70", "F101": "Al17 1.64", "Al35": "F176 1.64, F146 1.74, F91 1.78, F103 1.85, F141 1.87", "Al15": "F174 1.64, F98 1.77, F97 1.80, F99 1.82, F137 1.84", "Al17": "F101 1.64, F60 1.76, F114 1.81, F64 1.83, F102 1.83", "Al44": "F179 1.64, F171 1.72, F166 1.77, F167 1.85, F172 1.88", "F99": "Al43 1.78, Al15 1.82", "Al43": "F170 1.73, F168 1.75, F172 1.76, F169 1.77, F99 1.78"}, "gap_eV": {"r²SCAN+rVV10": 6.02, "HSE06-D3(BJ)": 7.42}, "dipole_e_Å": 0.46, "positions_Å": "Al15 11.12 7.30 14.75; Al17 10.87 0.34 14.80; Al35 7.53 3.87 14.70; Al43 14.56 7.33 14.50; Al44 14.53 3.80 14.86; F99 12.89 7.02 15.03; F100 10.51 4.28 12.85; F101 11.01 1.89 15.33"}, {"state": "AlF₂(acac)", "formula": "AlC₅H₇O₂F₂", "bonded_neighbours_Å": {"Al1": "F2 1.65, F3 1.65, O10 1.80, O4 1.80"}, "bader_charges_e": {"Al1": 2.6, "F2": -0.88, "F3": -0.88, "O4": -1.35, "O10": -1.35}, "homo_lumo_gap_eV": {"r²SCAN+rVV10": 3.88, "HSE06-D3(BJ)": 4.72}, "positions_Å": "Al1 7.60 10.07 7.10; F2 6.19 9.71 6.33; F3 8.78 10.78 6.19; O4 7.27 11.06 8.56; C5 7.49 10.70 9.78; C6 7.14 11.71 10.81; C7 8.03 9.46 10.13; C8 8.38 8.48 9.20; C9 8.95 7.18 9.64; O10 8.25 8.62 7.93; H11 7.33 11.36 11.82; H12 6.08 11.97 10.71; H13 7.70 12.63 10.63; H14 8.18 9.25 11.18; H15 9.04 7.11 10.72; H16 9.93 7.04 9.18; H17 8.31 6.37 9.27"}, {"state": "AlF₃", "formula": "AlF₃", "bonded_neighbours_Å": {"Al1": "F4 1.63, F3 1.63, F2 1.63"}, "bader_charges_e": {"Al1": 2.6, "F4": -0.87}}, {"state": "the surface without its Al atom and 3 F, with its other metal atoms free to change sites", "formula": "Al₄₇F₁₄₁", "other_starts_relaxed_by_dft_lie_higher_by_eV": [0.34, 0.46, 0.76, 0.89], "bonded_neighbours_Å": {"Al44": "F101 1.77, F100 1.78, F99 1.81, F91 1.90, F102 1.93, F142 1.97", "F102": "Al17 1.89, Al44 1.93", "F99": "Al44 1.81, Al15 1.90", "F100": "Al44 1.78, Al14 1.80", "F101": "Al44 1.77, Al35 1.84", "Al35": "F177 1.63, F175 1.81, F104 1.82, F178 1.83, F101 1.84", "Al16": "F136 1.76, F149 1.78, F105 1.80, F178 1.82, F104 1.82, F103 1.83", "Al33": "F171 1.63, F148 1.77, F147 1.80, F172 1.81, F166 1.89"}, "gap_eV": {"r²SCAN+rVV10": 6.68, "HSE06-D3(BJ)": 8.1}, "dipole_e_Å": 0.27}, {"state": "Sn(acac)₂", "formula": "SnC₁₀H₁₄O₄", "bonded_neighbours_Å": {"Sn1": "O8 2.15, O22 2.15, O2 2.26, O16 2.26"}, "bader_charges_e": {"Sn1": 1.45, "O22": -1.25}}, {"state": "SnF(acac)", "formula": "SnC₅H₇O₂F", "bonded_neighbours_Å": {"Sn1": "F2 1.96, O9 2.13, O3 2.13"}, "bader_charges_e": {"Sn1": 1.44, "F2": -0.76, "O9": -1.25}}]}, "run_times": ["r²SCAN+rVV10 relaxation in our DFT code, with the learned potential PET-MAD choosing the steps, 13 runs (188 to 205 atoms): 57 to 312 s each on 16 vCPUs (AMD EPYC, AMD EPYC 9755, Intel Xeon 6975P-C).", "r²SCAN+rVV10 single point in our DFT code, with a search for lower electronic states, 13 runs (188 to 205 atoms): 75 to 232 s each on 16 vCPUs (AMD EPYC, AMD EPYC 9755, Intel Xeon 6975P-C).", "search for low forms with the learned potential PET-MAD and D3(BJ), 3 runs (188 to 205 atoms): 2,586 to 7,490 s each on 16 vCPUs (AMD EPYC).", "search for low forms with the learned potential PET-MAD and D3(BJ), 3 runs (188 to 192 atoms): 2,976 to 3,801 s each on 32 vCPUs (AMD EPYC).", "rev-vdW-DF2 single point in our DFT code, with a search for lower electronic states, 4 runs (188 to 205 atoms): 57 to 162 s each on 16 vCPUs (AMD EPYC, AMD EPYC 9755).", "RPBE single point in our DFT code, with a search for lower electronic states, 4 runs (188 to 205 atoms): 40 to 109 s each on 16 vCPUs (AMD EPYC, AMD EPYC 9755).", "HSE06-D3(BJ) single point in our DFT code, with a search for lower electronic states, 3 runs (188 to 205 atoms): 16 to 24 s each on one H200.", "ωB97M-V single point in our DFT code, with a search for lower electronic states, 3 runs (188 to 205 atoms): 45 to 52 s each on one H200.", "search for a molecule's low forms with the learned potential OrbMol-v2, 6 runs (2 to 29 atoms): 16 to 932 s each on 8 vCPUs (AMD EPYC).", "r²SCAN+rVV10 relaxation of a molecule in our DFT code, with the learned potential OrbMol-v2 choosing the steps, 6 runs (2 to 29 atoms): 12 to 823 s each on 16 vCPUs (AMD EPYC).", "r²SCAN+rVV10 single point of a molecule in our DFT code, with a search for lower electronic states, 4 runs (2 to 16 atoms): 29 to 53 s each on 8 vCPUs (AMD EPYC).", "rev-vdW-DF2 single point of a molecule in our DFT code, with a search for lower electronic states, 4 runs (2 to 16 atoms): 18 to 34 s each on 8 vCPUs (AMD EPYC).", "RPBE single point of a molecule in our DFT code, with a search for lower electronic states, 4 runs (2 to 16 atoms): 9 to 20 s each on 8 vCPUs (AMD EPYC).", "HSE06-D3(BJ) single point of a molecule in our DFT code, with a search for lower electronic states, 3 runs (15 to 29 atoms): 13 to 19 s each on one H200.", "ωB97M-V single point of a molecule in our DFT code, with a search for lower electronic states, 4 runs (15 to 29 atoms): 18 to 29 s each on one H200.", "HSE06-D3(BJ) single point of a molecule in our DFT code, with a search for lower electronic states, 2 runs (2 to 4 atoms): 19 to 20 s each on 8 vCPUs (AMD EPYC).", "ωB97M-V single point of a molecule in our DFT code, with a search for lower electronic states, 2 runs (2 to 4 atoms): 63 to 66 s each on 8 vCPUs (AMD EPYC).", "r²SCAN+rVV10 single point of a molecule in our DFT code, with a search for lower electronic states, 2 runs (17 to 29 atoms): 33 to 47 s each on 16 vCPUs (AMD EPYC).", "rev-vdW-DF2 single point of a molecule in our DFT code, with a search for lower electronic states, 2 runs (17 to 29 atoms): 25 to 32 s each on 16 vCPUs (AMD EPYC).", "RPBE single point of a molecule in our DFT code, with a search for lower electronic states, 2 runs (17 to 29 atoms): 17 s each on 16 vCPUs (AMD EPYC).", "HSE06-D3(BJ) single point of a molecule in our DFT code, with a search for lower electronic states (17 atoms): 13 s on one H100.", "HSE06-D3(BJ) single point in our DFT code, with a search for lower electronic states (188 atoms): 29 s on one H100.", "ωB97M-V single point in our DFT code, with a search for lower electronic states (188 atoms): 46 s on one H100.", "r²SCAN+rVV10 single point of the bulk crystal in our DFT code, with a search for lower electronic states (8 atoms): 4 s on 16 vCPUs (AMD EPYC).", "rev-vdW-DF2 single point of the bulk crystal in our DFT code, with a search for lower electronic states (8 atoms): 4 s on 16 vCPUs (AMD EPYC).", "RPBE single point of the bulk crystal in our DFT code, with a search for lower electronic states (8 atoms): 3 s on 16 vCPUs (AMD EPYC).", "HSE06-D3(BJ) single point of the bulk crystal in our DFT code, with a search for lower electronic states (8 atoms): 42 s on 16 vCPUs (AMD EPYC).", "ωB97M-V single point of the bulk crystal in our DFT code, with a search for lower electronic states (8 atoms): 23 s on one H200."]}